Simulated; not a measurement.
{"formula": "CuTa2(P2O7)3", "space_group": "P2_1/c", "property": "relaxed structure and formation energy", "method": {"name": "r²SCAN+U (U = 3 eV on Cu)", "program": "dft", "known_error": "On oxides, oxysalts and halides of mono- and divalent Cu in our tests, each left out of the fit of its elements' energies, it missed measured formation enthalpies by 0.02 eV per atom on average. Its competing phases and elements may have used any of our builds. Put on one zero, their energies agreed within 0.13 meV per atom in nine of ten, but about one magnetic run in fifty ended in another state."}, "notes": ["The values with spin–orbit coupling rest on a further run, with no atom moved and the spins started along c. All the others leave it out.", "The hull is built from a list of measured and predicted phases of these elements, in the same method. Most of those were relaxed by a learned potential and then loosely by DFT, which in a few left the potential's cell as it was.", "The energies of the metals with a U, and of O₂, F₂ and Cl₂, each have a shift that is fitted to measured formation enthalpies.", "A label such as P1 counts that element's sites, in the structure's order.", "The formation energy is relative to Cu's fitted energy, bcc Ta, black P (measured enthalpies usually start from red P or else from white P, which lies higher) and O₂'s fitted energy.", "Our list of phases has no other structure of this formula, so none was compared.", "In our tests on ten oxides and oxychlorides of divalent Cu, the gap in r²SCAN with a U missed measured ones by 0.4 eV on average, and was from 1.0 too narrow to 0.4 too wide.", "r²SCAN+U can choose the wrong magnetic order, or give one to a crystal that really has none."], "caution": "Some of these results are doubtful; see the notes after them.", "values": {"formation_energy_eV_per_atom": -2.53, "energy_above_hull_meV_per_atom": 0, "band_gap_eV": 2.76, "gap_is_direct": false, "least_direct_gap_eV": 2.78, "density_g_per_cm3": 3.99, "volume_Å3_per_atom": 13.14, "magnetic_order": "ferromagnetic", "kind_of_order_is_decided_in_this_method": false, "net_moment_μB_per_formula_unit": 1.0, "formation_energy_with_spin_orbit_eV_per_atom": -2.529, "band_gap_with_spin_orbit_eV": 2.75, "dimensions_of_bonding": 3, "is_polar": false, "nearest_neighbours_Å": {"P–O": 1.46, "Ta–O": 1.95, "Cu–O": 1.96}, "neighbours": {"Cu": "6 O (2 at 1.96, 2 at 2.00 and 2 at 2.25 Å) [CuO₆ octahedron, uneven bonds, angles 87 to 93°]", "Ta": "6 O (2 at 1.95, 1 at 1.96 and 3 at 1.97 Å) [TaO₆ octahedron, angles 87 to 93°]", "P1, P2 and P3": "4 O at 1.46 to 1.60 Å", "O1": "2 P at 1.56 Å (180° apart)", "O2, O5, O6, O8, O9 and O11": "1 P at 1.53 to 1.56 Å and 1 Ta at 1.95 to 1.97 Å (P–O–Ta 148 to 161°)", "O3": "1 P at 1.46 Å and 1 Cu at 2.25 Å (P–O–Cu 140°)", "O4 and O7": "1 P at 1.48 Å and 1 Cu at 1.96 to 2.00 Å (P–O–Cu 135 to 140°)", "O10": "2 P at 1.59 and 1.60 Å (134° apart)"}, "lowest_mixture_of_other_formulas": [{"formula": "CuP4O11", "space_group": "P-1", "share_of_atoms": 0.533, "formation_energy_eV_per_atom": -2.146, "structure_is_from": "the Materials Project"}, {"formula": "TaO(PO4)", "space_group": "Pnma", "share_of_atoms": 0.467, "formation_energy_eV_per_atom": -2.917, "structure_is_from": "the Materials Project"}], "energy_above_that_mixture_meV_per_atom": -24}, "structure": {"cell": {"a": 6.536, "b": 7.831, "c": 16.704, "beta": 112.79}, "sites": [["Cu", "2a", 0, 0, 0], ["Ta", "4e", 0.2934, 0.0254, 0.3336], ["P", "4e", 0.1872, 0.6026, 0.3361], ["P", "4e", 0.2051, 0.1193, 0.519], ["P", "4e", 0.4374, 0.6039, 0.6648], ["O", "2c", 0, 0, 0.5], ["O", "4e", -0.0102, 0.0828, 0.258], ["O", "4e", 0.1514, 0.4912, 0.3998], ["O", "4e", 0.1638, 0.2106, 0.0476], ["O", "4e", 0.2051, 0.7043, 0.8562], ["O", "4e", 0.2468, 0.1146, 0.4343], ["O", "4e", 0.2658, 0.6306, 0.5769], ["O", "4e", 0.3454, 0.576, 0.7356], ["O", "4e", 0.3973, 0.027, 0.5897], ["O", "4e", 0.4161, 0.5632, 0.3257], ["O", "4e", 0.3956, 0.2467, 0.3073]], "relaxed_in": "r²SCAN+U (U = 3 eV on Cu)", "before_relaxation": {"source": "a guess, made by putting other elements into another crystal's structure, and relaxing or resizing it with learned potentials", "space_group": "P2_1/c", "cell": {"a": 6.607, "b": 7.981, "c": 16.869, "beta": 112.87}, "sites": [["Cu", "2a", 0, 0, 0], ["Ta", "4e", 0.301, 0.0209, 0.3338], ["P", "4e", 0.1813, 0.6036, 0.335], ["P", "4e", 0.2011, 0.1184, 0.5147], ["P", "4e", 0.4424, 0.603, 0.6654], ["O", "2c", 0, 0, 0.5], ["O", "4e", 0.003, 0.0803, 0.2559], ["O", "4e", 0.1517, 0.5028, 0.402], ["O", "4e", 0.162, 0.2125, 0.0413], ["O", "4e", 0.2065, 0.7054, 0.8509], ["O", "4e", 0.2358, 0.1072, 0.4297], ["O", "4e", 0.2632, 0.619, 0.5792], ["O", "4e", 0.3641, 0.5754, 0.7392], ["O", "4e", 0.3974, 0.0314, 0.5847], ["O", "4e", 0.4026, 0.5566, 0.3226], ["O", "4e", 0.4067, 0.2416, 0.3133]]}}, "notes_on_the_results": {"notes": ["DFT reaches this structure both by itself and after a learned potential has taken the relaxation's first steps. No distortion of lower symmetry was looked for, except any that an order of spins or orbitals brings, so the crystal may be unstable against one.", "The lowest orders that were compared lie within 1 meV per magnetic atom of each other, so in this method the crystal would order only below about 10 K, if at all, unless other pairs of spins couple more strongly.", "Through its 6 O, Cu shares corners with 6 P. Through its 6 O, Ta shares corners with 6 P. Through its 4 O, each P shares corners with 1 Cu, 2 Ta and 1 P (P–O–P 134 to 180°).", "The relaxed crystal is itself among the listed phases, one built by analogy with a form of MnTa₂P₆O₂₁.", "The magnetic order is undecided, since the lowest states are too close to rank with confidence.", "Occupations of the d shells' natural orbitals, out of 1 for each spin, with U = 3 eV on Cu: Cu, majority 1.00 × 2, 0.99 × 3 and minority 1.00 × 2, 0.99 × 2, 0.21.", "The electrons with a U may settle in several states, and this is the lowest that a search found in this cell.", "The band gap is indirect, from Γ to the zone-boundary point k = (0.5, 0, 0). Both edges of the gap belong to the minority spin. The least direct gap within one spin lies at the zone-boundary point k = (0.5, 0, 0). Here k is in the reciprocal axes of the conventional cell."]}, "run_times": {"relaxation_and_ground_state": ["The learned potential PET-MAD, first guess at the structure, which DFT may not use (60 atoms): 21 s on 4 vCPUs (Intel Xeon).", "r²SCAN+U single point, 17 runs (spin-polarised): from 23 s (60 atoms, 12 k-points) to 2.6 min (60 atoms, 48 k-points) on 16 vCPUs (Intel Xeon), summing to 16 min.", "r²SCAN+U single point (60 atoms, 8 k-points, light settings): 21 s on 4 vCPUs (Intel Xeon).", "r²SCAN+U search for the lowest filling of the orbitals, 3 runs (60 atoms, 4 k-points, spin-polarised, light settings): 2.3 to 8.2 min each on 4 vCPUs (Intel Xeon), summing to 17 min.", "r²SCAN+U relaxation, 2 runs (60 atoms, spin-polarised): 73 s (18 k-points, 7 steps) and 87 s (8 k-points, 6 steps) on 16 vCPUs (Intel Xeon).", "r²SCAN+U single point with band energies, 3 runs (60 atoms, spin-polarised): from 32 s (8 k-points, bands at 14 k-points) to 2.2 min (48 k-points, bands at 15 k-points) on 16 vCPUs (Intel Xeon), summing to 4.8 min.", "r²SCAN+U+SOC single point with band energies (60 atoms, 8 k-points, bands at 14 k-points): 2.1 min on 16 vCPUs (Intel Xeon).", "Together these used 8.0 vCPU-hours."]}}